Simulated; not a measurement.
{"formula": "LaZrTe3", "space_group": "C2/m", "property": "band gap", "method": {"name": "HSE06, without phonons or spin–orbit coupling", "program": "dft", "known_error": "In our tests HSE06 left no gap in two magnets that are measured to have one of about 1 eV or more."}, "notes": ["The calculation keeps the crystal's symmetry, so it could miss a gap that needs orbitals or charges to order, or atoms to pair.", "The remaining notes are on the crystal's structure and ground state.", "r²SCAN+rVV10 can give a metal moments that are too large, or that the real one lacks, and can choose the wrong order."], "caution": "The crystal's structure or ground state is in some doubt; see the notes after the results.", "structure": {"cell": {"a": 15.658, "b": 4.202, "c": 11.575, "beta": 125.22}, "sites": [["La", "4i", 0.0867, 0, 0.4174], ["Zr", "4i", 0.2522, 0, 0.8782], ["Te", "4i", 0.1007, 0, 0.9476], ["Te", "4i", 0.3304, 0, 0.6987], ["Te", "4i", 0.3884, 0, 0.3315]], "relaxed_in": "r²SCAN+rVV10", "starting_structure": "a calculated one from the Alexandria database"}, "values": {"band_gap_eV": 0.0, "sizes_of_the_largest_moments_within_atomic_spheres_μB": {"Zr": 0.49}}, "ground_state": {"method": "r²SCAN+rVV10", "program": "dft", "energy_above_hull_meV_per_atom": 64, "band_gap_eV": 0.0, "band_gap_with_spin_orbit_eV": 0.0, "magnetic_order": "antiferromagnetic", "kind_of_order_is_decided_in_this_method": false}, "notes_on_the_results": {"notes": ["The valence and conduction bands overlap, by at least 0.57 eV.", "The remaining notes are on the crystal's structure and ground state.", "The magnetic order is undecided, since the lowest states are too close to rank with confidence."]}, "run_times": {"this_property": ["HSE06 single point with band energies (20 atoms, 24 k-points, bands at 11 k-points, spin-polarised): 99 s on 32 vCPUs (AMD EPYC)."]}}